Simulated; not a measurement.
{"material": "amorphous SiO₂/largely crystalline HfO₂ with an oxide layer of Ba", "family": "dipole layers between amorphous silica and largely crystalline hafnia", "design": {"dopant": "Ba", "codopant": null, "share": 50}, "added_cations_1e14_per_cm2": {"Ba": 7.26}, "method": "Learned potentials made this structure. NEP89 quenched the two films, and PET-MAD relaxed them, and then, with every mass set to 25 u, melted the middle of the stack at 5000 K, held it at 3200 K for 4.5 ps, cooled it to 1400 K in 9 ps and then to 100 K, and relaxed it. r²SCAN at 500 eV (PAW, Γ point, dipole correction) then relaxed it for up to 12 steps, towards 0.12 eV/Å. Atoms tagged 0 stayed where the potentials put them, and those tagged 2 moved as one body. The undoped stacks' and crystalline oxides' values were calculated beforehand in the DFT code, with the same PAW files. A threshold shift is the vacuum step of a blank, which is the same stack with a layer of HfO₂, less this stack's.", "check_against_measurements": "This method missed its check: for six elements, differences between mean shifts were 0.32 V off, where 0.25 was allowed and predicting no change gives 0.44. That supports a large change's direction, and not its size. The other quantities are unchecked. No measured shift was compared for Ba.", "limits": "There is no silicon channel, gate metal or fixed charge, and the layer was put at the interface by hand. The potentials have no explicit long-range electrostatics. PET-MAD's energies favour large dipoles more than r²SCAN's do, so it probably exaggerates differences between layers. The slab's free faces can set its gap. The melt's height is fixed by an assumed volume for each oxide, which the added thickness mostly repeats.", "note": "This is one small glass. Its step scatters from glass to glass by 0.6 to 1.2 V, depending on the layer, so only the mean of many is a prediction. A state's shares are as the DFT code divides it among the atoms, and another division would give other shares.", "zero_of_the_shifts": "The blank only adds HfO₂ to HfO₂, which should shift nothing, yet its vacuum step lies 0.26 ± 0.05 V from that of the stack with no layer, for an unknown cause. So the zero of these shifts is unsure by about that much, and those from the blank were mostly more negative than the measured ones.", "threshold_shift_of_all_cells_V": {"mean": -1.329, "standard_error": 0.079, "cells": 126, "mean_from_the_stack_with_no_layer": -1.066}, "r2SCAN": {"vacuum_step_hafnia_less_silica_eV": -0.389, "slab_gap_eV": 3.713, "highest_filled_state_shares": {"Si": 0.0, "O": 0.95, "Hf": 0.02, "Ba": 0.03}, "lowest_empty_state_shares": {"Si": 0.0, "O": 0.4, "Hf": 0.6, "Ba": 0.0}, "threshold_shift_V": -0.572, "largest_force_left_eV_per_angstrom": 0.042, "dopants": {"Ba": {"effective_coordination_number": 4.74, "oxygen_bond_angstrom": 2.675, "share_of_its_oxygens_on_Si": 0.59, "share_of_its_oxygens_on_Hf": 0.44}}, "Si_O_Si_bridges": 42, "oxygens_on_one_Si": 12, "O_O_bonds": 0}, "structure_from_the_learned_potentials": {"cell_angstrom": [10.5, 10.5, 30.0], "elements": "Si O Si O O Si Si O Si O O O O Si O Si O O O O Si O Si O O Si Si Si O O O O Si O O Si O O O Si O O O Si O Si O O O O O O O Si Si O O O O O O O Si Si Si O Si O O Si O O Hf Hf Hf Hf Hf O O O Hf Hf O Hf Hf O O O O O O Hf O O O O O O Hf Hf O Hf O O O O O O Hf O O O Hf O Hf O Hf Hf O O O O O Hf O Hf O O O O O Hf Hf O Hf Hf O O O O O O O O O O Ba O Ba Ba Ba O O O Ba Ba Ba O Ba O", "tags": "1111001010010000000001011110000101010010101000101011001100011111111100112221222221112211211212121111121211121212221211212212121212211221211121221111111111111111", "positions_angstrom": [[7.856, 5.15, 8.984], [5.944, 2.916, 11.554], [1.909, 9.838, 12.048], [9.759, 0.378, 12.607], [0.617, 8.298, 5.92], [5.634, 7.336, 8.6], [7.342, 3.74, 11.819], [6.863, 6.361, 9.05], [0.14, 0.556, 14.023], [8.092, 10.269, 7.996], [0.619, 5.64, 6.055], [5.002, 7.986, 9.948], [3.835, 1.949, 5.429], [0.667, 4.243, 6.885], [4.625, 6.351, 7.774], [8.202, 0.136, 6.401], [4.425, 3.103, 7.671], [7.179, 9.641, 5.589], [0.771, 4.534, 8.484], [8.822, 2.155, 8.63], [4.677, 1.736, 8.509], [7.883, 4.404, 10.412], [8.435, 2.931, 7.263], [2.503, 8.61, 9.579], [10.47, 2.021, 14.609], [3.079, 5.452, 12.381], [4.332, 2.926, 11.307], [1.352, 7.004, 6.515], [7.817, 1.752, 6.278], [5.42, 7.312, 5.428], [9.778, 3.491, 6.563], [10.301, 8.519, 10.105], [3.579, 0.453, 6.072], [0.132, 6.03, 15.944], [2.006, 3.444, 6.453], [3.583, 8.152, 10.708], [9.753, 10.49, 5.921], [1.272, 7.04, 8.149], [1.129, 8.407, 12.288], [5.799, 8.831, 5.994], [3.482, 9.421, 11.797], [2.869, 7.014, 5.967], [3.405, 2.187, 12.354], [7.788, 0.97, 9.044], [6.238, 1.427, 8.833], [0.658, 9.84, 6.417], [9.242, 5.926, 8.612], [2.009, 0.063, 5.863], [0.506, 6.184, 10.586], [0.725, 9.852, 8.026], [8.087, 0.501, 10.542], [8.481, 2.56, 12.091], [3.978, 0.544, 7.65], [3.627, 3.347, 6.275], [10.483, 7.53, 11.438], [1.322, 0.049, 10.662], [5.976, 8.555, 7.587], [4.214, 4.76, 5.676], [7.401, 4.099, 7.786], [9.351, 7.143, 12.444], [3.145, 6.828, 11.456], [3.973, 2.091, 9.918], [9.474, 5.986, 17.051], [0.306, 6.023, 9.008], [8.287, 0.912, 12.119], [3.795, 5.765, 13.773], [1.066, 9.359, 9.509], [7.179, 0.301, 13.063], [4.566, 9.791, 5.511], [4.319, 6.324, 6.171], [1.679, 0.234, 13.367], [3.818, 4.46, 11.227], [6.929, 4.338, 23.04], [9.517, 2.584, 24.139], [4.266, 9.587, 24.132], [2.77, 8.028, 19.175], [9.519, 9.584, 24.136], [8.37, 0.838, 24.564], [5.52, 6.085, 22.556], [2.799, 6.086, 22.751], [1.683, 4.338, 23.043], [5.662, 6.044, 20.449], [6.363, 7.741, 15.836], [8.212, 4.243, 19.062], [9.516, 6.083, 24.138], [5.56, 4.34, 24.515], [3.644, 7.873, 17.403], [6.824, 7.944, 20.926], [0.31, 7.839, 24.505], [9.482, 4.432, 20.684], [3.657, 0.434, 17.261], [1.683, 7.838, 23.035], [6.302, 0.85, 20.853], [8.369, 4.338, 24.567], [7.332, 4.677, 13.089], [0.31, 4.333, 24.513], [1.304, 9.527, 18.745], [8.34, 4.796, 16.829], [5.251, 1.757, 17.385], [0.246, 2.751, 20.37], [4.474, 4.551, 19.994], [6.932, 7.832, 23.037], [4.104, 9.237, 14.974], [2.796, 2.589, 22.755], [8.991, 9.86, 19.283], [3.609, 9.938, 19.982], [9.927, 5.436, 18.545], [0.272, 2.58, 22.557], [5.524, 2.773, 20.4], [8.05, 6.083, 22.745], [4.103, 2.043, 19.195], [5.517, 2.595, 22.555], [6.933, 0.837, 23.037], [2.796, 9.588, 22.743], [2.522, 0.746, 18.872], [5.559, 0.839, 24.504], [0.078, 9.435, 20.4], [5.489, 9.511, 20.436], [8.37, 7.83, 24.564], [8.88, 7.499, 17.304], [8.045, 2.589, 22.75], [3.12, 7.841, 24.562], [9.216, 2.488, 19.094], [4.267, 2.589, 24.141], [6.269, 9.16, 18.61], [1.68, 0.837, 23.037], [9.523, 7.603, 20.311], [3.119, 0.836, 24.562], [4.688, 3.118, 16.208], [0.268, 9.588, 22.551], [5.56, 7.838, 24.508], [7.986, 8.05, 19.012], [5.149, 9.027, 16.581], [3.119, 4.34, 24.572], [4.268, 6.088, 24.141], [0.343, 6.008, 20.369], [5.519, 9.583, 22.548], [6.575, 2.845, 18.628], [7.082, 6.109, 19.027], [6.871, 4.269, 20.905], [0.275, 6.082, 22.558], [1.513, 4.293, 20.873], [0.31, 0.832, 24.511], [8.042, 9.584, 22.755], [1.35, 2.359, 18.66], [1.468, 7.906, 20.943], [9.901, 4.509, 14.025], [1.774, 6.356, 18.954], [4.784, 0.847, 13.94], [9.093, 0.877, 17.117], [2.038, 7.868, 15.096], [6.302, 0.402, 16.377], [4.373, 7.551, 20.266], [10.276, 9.887, 15.067], [1.16, 2.844, 11.108], [2.804, 4.338, 17.965], [8.154, 8.578, 14.213], [1.593, 4.849, 12.616], [5.864, 5.287, 15.176], [1.106, 0.817, 20.808]]}, "structure_after_r2SCAN": {"cell_angstrom": [10.5, 10.5, 30.0], "elements": "Si O Si O O Si Si O Si O O O O Si O Si O O O O Si O Si O O Si Si Si O O O O Si O O Si O O O Si O O O Si O Si O O O O O O O Si Si O O O O O O O Si Si Si O Si O O Si O O Hf Hf Hf Hf Hf O O O Hf Hf O Hf Hf O O O O O O Hf O O O O O O Hf Hf O Hf O O O O O O Hf O O O Hf O Hf O Hf Hf O O O O O Hf O Hf O O O O O Hf Hf O Hf Hf O O O O O O O O O O Ba O Ba Ba Ba O O O Ba Ba Ba O Ba O", "tags": "1111001010010000000001011110000101010010101000101011001100011111111100112221222221112211211212121111121211121212221211212212121212211221211121221111111111111111", "positions_angstrom": [[7.865, 5.156, 8.979], [6.018, 2.845, 11.506], [1.962, 9.81, 12.02], [9.83, 0.356, 12.552], [0.617, 8.298, 5.92], [5.634, 7.336, 8.6], [7.394, 3.697, 11.787], [6.863, 6.361, 9.05], [0.21, 0.505, 13.976], [8.092, 10.269, 7.996], [0.619, 5.64, 6.055], [5.029, 7.983, 9.949], [3.835, 1.949, 5.429], [0.667, 4.243, 6.885], [4.625, 6.351, 7.774], [8.202, 0.136, 6.401], [4.425, 3.103, 7.671], [7.179, 9.641, 5.589], [0.771, 4.534, 8.484], [8.822, 2.155, 8.63], [4.677, 1.736, 8.509], [7.908, 4.404, 10.396], [8.435, 2.931, 7.263], [2.526, 8.559, 9.57], [10.562, 1.97, 14.56], [3.165, 5.402, 12.379], [4.4, 2.899, 11.306], [1.352, 7.004, 6.515], [7.817, 1.752, 6.278], [5.42, 7.312, 5.428], [9.778, 3.491, 6.563], [10.322, 8.499, 10.094], [3.579, 0.453, 6.072], [0.4, 5.855, 15.85], [2.006, 3.444, 6.453], [3.611, 8.12, 10.71], [9.753, 10.49, 5.921], [1.272, 7.04, 8.149], [1.18, 8.385, 12.253], [5.799, 8.831, 5.994], [3.53, 9.403, 11.766], [2.869, 7.014, 5.967], [3.475, 2.183, 12.367], [7.788, 0.97, 9.044], [6.238, 1.427, 8.833], [0.658, 9.84, 6.417], [9.249, 5.933, 8.608], [2.009, 0.063, 5.863], [0.551, 6.172, 10.578], [0.725, 9.852, 8.026], [8.112, 0.472, 10.524], [8.567, 2.543, 12.026], [3.978, 0.544, 7.65], [3.627, 3.347, 6.275], [10.525, 7.51, 11.426], [1.376, 0.018, 10.63], [5.976, 8.555, 7.587], [4.214, 4.76, 5.676], [7.401, 4.099, 7.786], [9.399, 7.108, 12.428], [3.213, 6.799, 11.479], [3.979, 2.077, 9.92], [9.729, 5.803, 16.946], [0.313, 6.018, 9.01], [8.354, 0.901, 12.09], [3.87, 5.695, 13.781], [1.093, 9.327, 9.498], [7.245, 0.326, 13.048], [4.566, 9.791, 5.511], [4.319, 6.324, 6.171], [1.749, 0.218, 13.323], [3.944, 4.448, 11.229], [7.186, 4.103, 22.91], [9.774, 2.35, 24.009], [4.523, 9.352, 24.002], [3.024, 7.791, 19.05], [9.776, 9.35, 24.006], [8.627, 0.604, 24.434], [5.777, 5.851, 22.426], [3.056, 5.852, 22.621], [1.94, 4.103, 22.913], [5.916, 5.806, 20.316], [6.588, 7.56, 15.788], [8.47, 4.033, 18.947], [9.773, 5.849, 24.008], [5.817, 4.106, 24.385], [3.863, 7.647, 17.255], [7.085, 7.716, 20.794], [0.567, 7.605, 24.375], [9.735, 4.216, 20.56], [3.894, 0.206, 17.145], [1.94, 7.603, 22.905], [6.572, 0.618, 20.725], [8.626, 4.103, 24.437], [7.373, 4.614, 13.067], [0.566, 4.098, 24.383], [1.558, 9.285, 18.618], [8.594, 4.628, 16.679], [5.484, 1.541, 17.289], [0.501, 2.527, 20.25], [4.758, 4.317, 19.803], [7.189, 7.598, 22.907], [4.35, 9.064, 14.833], [3.053, 2.355, 22.625], [9.244, 9.638, 19.191], [3.863, 9.697, 19.853], [10.187, 5.217, 18.421], [0.528, 2.345, 22.427], [5.792, 2.537, 20.268], [8.307, 5.849, 22.615], [4.347, 1.798, 19.099], [5.774, 2.361, 22.425], [7.19, 0.603, 22.907], [3.053, 9.354, 22.613], [2.758, 0.51, 18.766], [5.816, 0.604, 24.374], [0.339, 9.195, 20.276], [5.738, 9.284, 20.312], [8.627, 7.596, 24.434], [9.142, 7.31, 17.208], [8.302, 2.355, 22.62], [3.376, 7.607, 24.432], [9.472, 2.284, 18.971], [4.524, 2.354, 24.011], [6.524, 8.966, 18.488], [1.937, 0.603, 22.907], [9.785, 7.373, 20.179], [3.376, 0.601, 24.432], [4.914, 2.884, 16.093], [0.525, 9.354, 22.421], [5.817, 7.603, 24.378], [8.231, 7.836, 18.909], [5.342, 8.847, 16.477], [3.376, 4.106, 24.442], [4.525, 5.853, 24.011], [0.604, 5.781, 20.244], [5.776, 9.349, 22.418], [6.839, 2.603, 18.49], [7.328, 5.888, 18.892], [7.133, 4.037, 20.772], [0.532, 5.848, 22.428], [1.77, 4.057, 20.736], [0.567, 0.598, 24.381], [8.299, 9.35, 22.625], [1.598, 2.129, 18.543], [1.731, 7.672, 20.811], [9.956, 4.43, 13.988], [2.043, 6.115, 18.834], [4.838, 0.809, 13.957], [9.211, 0.662, 17.063], [2.219, 7.712, 15.004], [6.515, 0.197, 16.256], [4.64, 7.317, 20.119], [10.352, 9.812, 14.983], [1.222, 2.778, 11.14], [2.993, 4.098, 17.803], [8.171, 8.563, 14.121], [1.68, 4.795, 12.57], [5.99, 5.17, 15.172], [1.379, 0.585, 20.676]]}, "run_times": ["melt and quench of 2 cells with the learned potential PET-MAD, 64 runs (160 atoms): 2,282 to 7,462 s each on 4 vCPUs (AMD EPYC, Intel Xeon).", "r²SCAN relaxation, 126 runs (160 atoms): 100 to 864 s each on 16 vCPUs (AMD EPYC, Intel Xeon).", "HSE06 single point, 4 runs (160 atoms): 441 to 710 s each on 16 vCPUs (AMD EPYC, Intel Xeon)."]}